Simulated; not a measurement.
{"formula": "La2NpO6", "space_group": "C2/m", "property": "magnetic ground state among collinear orders", "method": {"name": "r²SCAN+U (U = 1 eV on Np)", "program": "dft", "known_error": "Our tests don't give its error for the magnetic order of a compound of Np or Pu, and it can choose the wrong order, or give one to a crystal that really has none."}, "notes": ["The moments are spins alone, and a site's is that within a sphere whose radius is about 0.4 of its atom's shortest bond.", "A label such as O1 counts that element's sites, in the structure's order.", "The values with spin–orbit coupling rest on a further run, with no atom moved and the spins started along c. All the others leave it out. A small change in an actinide's spin doesn't show that the coupling matters little.", "The crystal lies 28 meV per atom above another structure of this formula, one built by analogy with a form of La₂MoO₆, in space group Cc.", "The moments on neptunium are the spins alone, without the orbital moment, which opposes the spin and is usually as large or larger. The real moments on neptunium, and their order, may be quite different, or they may vanish.", "With spin–orbit coupling a gap in r²SCAN+U is usually too narrow, so it needn't be nearer the real one than the gap without."], "caution": "Some of these results are doubtful; see the notes after them.", "values": {"magnetic_order": "ferromagnetic", "kind_of_order_is_decided_in_this_method": false, "net_moment_μB_per_formula_unit": 1.0, "magnetisation_T": 0.09, "site_moments_μB": {"Np": 0.99, "O1": -0.06, "O2": -0.07}, "with_spin_orbit": {"sizes_of_spin_moments_μB": {"Np": 0.92}, "net_spin_moment_μB_per_formula_unit": 0.95}, "without_it_on_the_same_k_points": {"sizes_of_spin_moments_μB": {"Np": 0.99}, "net_spin_moment_μB_per_formula_unit": 1.0}, "list_of_orders": [{"order": "parallel spins", "energy_meV_per_magnetic_atom": 0}, {"order": "spins opposed in none of the Np–Np pairs at 3.92 Å, none at 6.68 Å and all at 9.47 Å", "energy_meV_per_magnetic_atom": 0.0}, {"order": "spins opposed in half of the Np–Np pairs at 3.92 Å, all at 6.68 Å and all at 9.47 Å", "energy_meV_per_magnetic_atom": 1.5}, {"order": "spins opposed in half of the Np–Np pairs at 3.92 Å, all at 6.68 Å and none at 9.47 Å", "energy_meV_per_magnetic_atom": 1.6}, {"order": "spins opposed in all of the Np–Np pairs at 3.92 Å, none at 6.68 Å and all at 9.47 Å", "energy_meV_per_magnetic_atom": 4.8}]}, "structure": {"cell": {"a": 6.677, "b": 4.106, "c": 9.467, "beta": 90.63}, "sites": [["La", "4i", 0.3302, 0, 0.3354], ["Np", "2a", 0, 0, 0], ["O", "4i", 0.0088, 0, 0.7966], ["O", "4i", 0.3257, 0, 0.0526], ["O", "4i", 0.3298, 0, 0.5952]], "relaxed_in": "r²SCAN+U (U = 1 eV on Np)", "starting_structure": "a calculated one, made by putting other elements into a structure from the Materials Project or the Crystallography Open Database and relaxing it with the learned potential PET-OMat"}, "ground_state": {"method": "r²SCAN+U", "program": "dft", "energy_above_hull_meV_per_atom": 28}, "notes_on_the_results": {"notes": ["By their coarse meshes of k-points, the list's energies can be several meV off.", "The crystal's relaxation began in space group P-3m1 with 9 atoms in the primitive cell, and didn't keep that symmetry.", "The magnetic order is undecided, since the lowest states are too close to rank with confidence. One of them has opposed spins and no net moment, and the values are for another.", "This is the lowest state found from nine collinear starts. The list's distances and energies, per Np, are from rougher runs with fewer k-points, on the structure relaxed from parallel spins. With the full k-points, and relaxed only where that promised a gain, the best other state lies within 0.1 meV per Np of it. In the rougher runs, an opposed order at +1.6 meV per Np has a gap in r²SCAN+U that is 0.44 eV wider than parallel spins'. The list leaves out further states, from +1.6 up.", "The electrons with a U may settle in several states, and this is the lowest that a search found in this cell. The orbitals with a U have less symmetry than the starting structure, and the atoms were free to follow. An order of f orbitals can distort a crystal far more here than it really does."]}}